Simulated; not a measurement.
{"formula": "CaY3Ir", "space_group": "P2_1/m", "property": "plasma frequency and Fermi velocity", "method": {"name": "r²SCAN", "program": "The DFT code and BoltzTraP2 26.3.1", "known_error": "In our tests on 28 metals, its plasma frequencies missed the measured ones by 13% in the median and were mostly too high, most of all in the magnets Fe and FeSn, at 1.7 and 2.6 times the measured."}, "notes": ["BoltzTraP2 interpolated the bands from 1408 irreducible k-points. The sums over the Fermi surface are at 300 K, without spin–orbit coupling. The plasma frequency is Drude's, unscreened. All electrons are taken to have one mean free path λ, which isn't calculated. Correlations that make electrons heavier are left out.", "These are the figures of the magnetic order that is given, and can change much with that order."], "caution": "The crystal's structure or ground state is in some doubt; see the notes after the results.", "values": {"plasma_frequency_eV": 1.89, "rms_fermi_velocity_1e5_m_per_s": 2.23, "resistivity_times_mean_free_path_1e-16_ohm_m2": 34.2, "lowest_plasma_frequency_eV": 1.52, "highest_plasma_frequency_eV": 2.17, "resistivity_times_mean_free_path_along_best_axis_1e-16_ohm_m2": 26.6, "resistivity_times_mean_free_path_along_worst_axis_1e-16_ohm_m2": 47.6, "spin_polarisation_of_current_percent": 14}, "structure": {"cell": {"a": 9.053, "b": 3.758, "c": 9.273, "beta": 104.63}, "sites": [["Ca", "2e", 0.0243, 0.25, 0.1855], ["Y", "2e", 0.1998, 0.25, 0.5844], ["Y", "2e", 0.3394, 0.25, 0.9764], ["Y", "2e", 0.5958, 0.25, 0.6658], ["Ir", "2e", 0.5962, 0.25, 0.2359]], "relaxed_in": "r²SCAN", "starting_structure": "a calculated one from the Open Quantum Materials Database"}, "ground_state": {"method": "r²SCAN", "program": "dft", "energy_above_hull_meV_per_atom": 48, "magnetic_order": "ferromagnetic", "kind_of_order_is_decided_in_this_method": false}, "notes_on_the_results": {"notes": ["The plasma frequency is 2.17 eV along b, 1.92 along [10−1] and 1.52 at 3° from [101], with a root mean square of 1.89.", "The resistivity times λ is 26.6 × 10⁻¹⁶ Ω m² along b, 34.2 along [10−1] and 47.6 along [101], with a harmonic mean of 34.2.", "The mean plasma frequency is 1.43 eV for the majority spin and 1.24 eV for the minority spin, which add in squares. In these sums the two spins have 0.42 and 0.42 states per eV and atom, with root-mean-square velocities of 2.37 and 2.08 × 10⁵ m/s. With one relaxation time, the current's spin polarisation is 14%, in favour of the majority spin.", "The remaining notes are on the crystal's structure and ground state.", "DFT often gives a metal weak moments that the real one lacks, so this one's may not be real."]}, "run_times": {"this_property": ["r²SCAN single point with band energies, 8 runs (10 atoms, 330 k-points, spin-polarised): from 64 s (bands at 72 k-points) to 1.8 min (bands at 504 k-points) on 16 vCPUs (AMD EPYC), summing to 11 min.", "BoltzTraP2, band interpolation and Boltzmann transport, 4 runs (10 atoms, 19 bands): from 3 s (72 irreducible k-points) to 16 s (1,408 irreducible k-points) on 4 vCPUs, summing to 27 s.", "Together these used 3.0 vCPU-hours."]}}